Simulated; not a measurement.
{"formula": "TbCoSn2", "space_group": "P-1", "property": "Bader charges", "method": {"name": "r²SCAN, with Bader's analysis of the density", "program": "our DFT code", "known_error": "In our tests on ten compounds of lanthanides with 4f in the core, our DFT code's charge on the lanthanide was 0.03 to 0.08 e higher than VASP's, and no other element's differed by more."}, "notes": ["Sites are numbered by element in the order of the structure's list, and are given only where an element's atoms differ by 0.05 e or more.", "A Bader charge is not an oxidation state: in a salt it's usually smaller, and in an alloy it also counts how the atoms share the space.", "Our own script averages the atoms' charges, and gives any maximum of the density on a bond between two like atoms of a non-metal or metalloid to those atoms.", "Electrons between the atoms, as in an electride, count as an atom's unless the density has a maximum there.", "The values leave out spin–orbit coupling.", "The remaining notes are on the crystal's structure and ground state.", "Tb is calculated as trivalent, with its 4f electrons held in the core, so their moment and levels are left out. Its PAW file is pslibrary's, regenerated with an added f projector that was set by agreement with VASP.", "r²SCAN puts the magnetic metals Cr, Fe and Co too low in energy beside many of their compounds, so one that has been made can seem unstable, most of all where that element is among its competing phases.", "The ground state's values with spin–orbit coupling are our DFT code's without it, plus the changes that VASP finds in r²SCAN, since our DFT code can't add it with our PAW files that hold 4f electrons in the core."], "caution": "The crystal's structure or ground state is in some doubt; see the notes after the results.", "structure": {"cell": {"a": 4.354, "b": 4.378, "c": 9.363, "alpha": 98.03, "beta": 90, "gamma": 90.35}, "sites": [["Tb", "2i", 0.2494, 0.1862, 0.2376], ["Co", "2i", 0.2502, 0.3048, 0.6516], ["Sn", "2i", 0.2504, 0.3439, 0.9154], ["Sn", "2i", 0.2501, 0.7552, 0.4998]], "relaxed_in": "r²SCAN", "starting_structure": "a calculated one from the Materials Project"}, "values": {"mean_charges_e": {"Tb": 1.55, "Co": -0.64, "Sn": -0.45}, "charges_of_unlike_sites_e": {"Sn1": -0.64, "Sn2": -0.27}, "mean_basin_volumes_Å3": {"Tb": 18.8, "Co": 16.8, "Sn": 26.4}}, "ground_state": {"method": "r²SCAN", "program": "our DFT code", "energy_above_hull_meV_per_atom": 90, "magnetic_order_without_4f_moments": "antiferromagnetic"}, "notes_on_the_results": {"notes": ["The remaining notes are on the crystal's structure and ground state.", "The crystal's structure is within 0.1 Å of space group P2_1/m.", "The crystal's relaxation began in space group Cmcm with 8 atoms in the primitive cell, and didn't keep that symmetry.", "Another structure of this formula, one from Alexandria in space group Cmcm, lies 12 meV per atom below the crystal.", "Only some starts reach its moments, and DFT often gives such a metal moments that the real one lacks, so this one's may not be real."]}, "run_times": {"this_property": ["Our DFT code, r²SCAN single point with Bader charges (16 atoms, 280 k-points, spin-polarised): 2.8 min on 16 vCPUs (AMD EPYC)."]}}